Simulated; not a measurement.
{"formula": "MoNi14Cu", "space_group": "P4/mmm", "property": "Bader charges", "method": {"name": "r²SCAN, with Bader's analysis of the density", "program": "our DFT code", "known_error": "In our tests on over 100 crystals, our DFT code's and VASP's mean charges of an element differed by 0.01 e in the median, and by about 0.3 e at most, in perchlorates, where our DFT code's match a calculation with all the electrons."}, "notes": ["Sites are numbered by element in the order of the structure's list, and are given only where an element's atoms differ by 0.05 e or more.", "A Bader charge is not an oxidation state: in a salt it's usually smaller, and in an alloy it also counts how the atoms share the space.", "Our own script averages the atoms' charges, and gives any maximum of the density on a bond between two like atoms of a non-metal or metalloid to those atoms.", "Electrons between the atoms, as in an electride, count as an atom's unless the density has a maximum there.", "The remaining notes are on the crystal's structure and ground state.", "r²SCAN can give a metal moments that are too large, or that the real one lacks, and can choose the wrong order."], "caution": "The crystal's structure or ground state is in some doubt; see the notes after the results.", "structure": {"cell": {"a": 4.975, "c": 7.012}, "sites": [["Mo", "1a", 0, 0, 0], ["Ni", "1b", 0, 0, 0.5], ["Ni", "1d", 0.5, 0.5, 0.5], ["Ni", "2e", 0, 0.5, 0.5], ["Ni", "2f", 0, 0.5, 0], ["Ni", "8r", 0.2508, 0.2508, 0.2546], ["Cu", "1c", 0.5, 0.5, 0]], "relaxed_in": "r²SCAN", "starting_structure": "a calculated one from the Alexandria database"}, "values": {"mean_charges_e": {"Mo": 0.72, "Ni": -0.06, "Cu": 0.1}, "charges_of_unlike_sites_e": {"Ni1": 0.09, "Ni2": -0.04, "Ni3": -0.01, "Ni4": -0.13, "Ni5": -0.07}, "mean_basin_volumes_Å3": {"Mo": 12.7, "Ni": 10.7, "Cu": 10.5}}, "ground_state": {"method": "r²SCAN", "program": "our DFT code", "energy_above_hull_meV_per_atom": 47, "magnetic_order": "ferromagnetic", "kind_of_order_is_decided_in_this_method": false}, "notes_on_the_results": {"notes": ["The remaining notes are on the crystal's structure and ground state.", "The magnetic order is undecided, since the lowest states are too close to rank with confidence."]}, "run_times": {"this_property": ["Our DFT code, r²SCAN single point with Bader charges (16 atoms, 1,200 k-points, spin-polarised): 2.2 min on 16 vCPUs (Intel Xeon)."]}}